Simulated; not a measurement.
{"formula": "Sc2Mn2Ga2C", "space_group": "C2/m", "property": "magnetic moments under pressure", "method": {"name": "r²SCAN, from cells of slightly less and more volume with the shape and atoms relaxed, at 0 K", "program": "dft", "known_error": "In our tests of r²SCAN on three strongly magnetic metals, the net moment's fall with pressure was within 12% of the measured one in two of them, but three times too small in YFe₂, and in 29 crystals whose d ln m/d ln V was 1 or more, another meta-GGA found no magnetic order in half, and typically differed by a factor of two in the rest."}, "notes": ["The remaining notes are on the crystal's structure and ground state.", "r²SCAN can give a metal moments that are too large, or that the real one lacks, and can choose the wrong order."], "structure": {"cell": {"a": 10.964, "b": 3.338, "c": 7.214, "beta": 124.35}, "sites": [["Sc", "4i", 0.4347, 0, 0.7369], ["Mn", "4i", 0.1941, 0, 0.0628], ["Ga", "4i", 0.1337, 0, 0.6452], ["C", "2a", 0, 0, 0]], "relaxed_in": "r²SCAN", "starting_structure": "a calculated one from the Alexandria database"}, "values": {"log_moment_slope_with_log_volume": 1.15, "hydrostatic_bulk_modulus_GPa": 91.7}, "ground_state": {"method": "r²SCAN", "program": "dft", "energy_above_hull_meV_per_atom": 0, "magnetic_order": "antiferromagnetic"}, "notes_on_the_results": {"notes": ["With 2% less and more volume (steps of 0.02 in ln V), and the shape and atoms relaxed, in the same magnetic order, the pressure changes by +1.91 and −1.75 GPa, which is a bulk modulus of 91.7 GPa. Each 1% of volume changes a by 0.40%, b by 0.28% and c by 0.38%, and the angles too.", "The integral of the spin density's size, which is 1.06 μB per atom, changes by −2.36% when squeezed and by +2.24% when stretched, so d ln m/d ln V is 1.15."]}, "run_times": {"this_property": ["r²SCAN relaxation in a fixed cell, 7 runs (7 atoms, 800 k-points, spin-polarised): from 31 s (1 step) to 66 s (4 steps) on 16 vCPUs, summing to 6.1 min."]}}